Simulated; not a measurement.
{"formula": "Cu0.65Ag0.35GaTe2", "space_group": "I-42d", "property": "random alloy", "of": {"alloy": "Cu1-xAgxGaTe2", "x": 0.35}, "method": {"name": "r²SCAN+rVV10 on a special quasirandom cell of 80 atoms, at 0 K and without the entropy of mixing; the gap is HSE06's without spin–orbit coupling, self-consistent on one k-point, plus what a dense mesh adds in the end members, and with degenerate band edges averaged", "program": "The DFT code, and icet 4.0 for the arrangement", "known_error": "In our tests on 14 alloys of tetrahedral semiconductors, the gap (with spin–orbit coupling, where that was calculated) was on average 0.2 eV narrower than the measured one (mostly at low temperature); outside the nitrides the bowing was on average 0.1 eV off, and usually too small; and six alloys' interaction parameters lay on average 0.03 eV from those fitted to phase diagrams, usually above."}, "notes": ["The gap with spin–orbit coupling is HSE06's, less the 0.18 eV that the coupling takes from the end members' gaps in r²SCAN+rVV10, in proportion.", "The distances are means over each shared site's 4 nearest atoms.", "The formation energy is relative to fcc Cu, fcc Ag, α-Ga and trigonal Te.", "Coordinates of k are in the reciprocal axes of the conventional cell."], "structure": {"cell": {"a": 6.099, "c": 12.045}, "sites": [[{"Cu": 0.65, "Ag": 0.35}, "4a", 0, 0, 0], ["Ga", "4b", 0, 0, 0.5], ["Te", "8d", 0.2487, 0.25, 0.125]], "relaxed_in": "r²SCAN+rVV10", "starting_structure": "one between the relaxed CuGaTe2 and AgGaTe2, both begun in the structure of CuGaTe2, which is a calculated one from the Materials Project"}, "values": {"band_gap_eV": 1.29, "band_gap_with_spin_orbit_eV": 1.11, "gap_type": "direct", "valence_top_at": "Γ", "conduction_bottom_at": "Γ", "gaps_to_the_conduction_edge_at_other_points_eV": {"zone-boundary point k = (0.5, 0.5, 0)": 1.59}, "bowing_at_this_x_eV": 0.21, "end_members_gaps_in_this_structure_eV": {"CuGaTe2": 1.39, "AgGaTe2": 1.25}, "mixing_energy_meV_per_atom": 6.0, "interaction_parameter_eV_per_shared_site": 0.106, "formation_energy_eV_per_atom": -0.307, "density_g_per_cm3": 5.99, "volume_Å3_per_atom": 28.0, "volume_above_vegards_law_percent": 0.0, "mean_nearest_neighbour_distances_Å": {"Cu–Te": 2.57, "Ag–Te": 2.74}}, "ground_state": {"method": "r²SCAN+rVV10", "program": "dft", "energy_above_hull_meV_per_atom": 6}, "notes_on_the_results": {"notes": ["The structure is the supercell's average, in CuGaTe2's symmetry, and the atoms lie up to 0.18 Å from its sites. A learned potential took the relaxation's first steps, and DFT finished it."]}, "run_times": {"this_property": ["r²SCAN+rVV10 single point, 4 runs (8 atoms): from 6 s (75 k-points) to 12 s (75 k-points, spin-polarised) on 4 vCPUs (AMD EPYC), summing to 37 s.", "r²SCAN+rVV10 relaxation (8 atoms, 5×5×5 k-mesh, 5 steps): 11 s on 4 vCPUs (AMD EPYC).", "r²SCAN+rVV10 single point with band energies, 2 runs (8 atoms, 147 k-points): 7 s (bands at 3 k-points) and 17 s (bands at 70 k-points) on 4 vCPUs (AMD EPYC).", "r²SCAN+rVV10+SOC single point with band energies, 2 runs (8 atoms, 75 k-points): 14 s (bands at 8 k-points) and 35 s (with a search for the band edges over many further k-points) on 16 vCPUs (Intel Xeon).", "The learned potential PET-MAD, first guess at the structure, which DFT may not use (8 atoms): 17 s on 4 vCPUs (AMD EPYC).", "r²SCAN+rVV10 single point, 7 runs (8 atoms): from 11 s (36 k-points, spin-polarised) to 20 s (80 k-points) on 4 vCPUs (AMD EPYC), summing to 1.7 min.", "r²SCAN+rVV10 relaxation, 2 runs (8 atoms): 12 s (36 k-points, 4 steps) and 15 s (75 k-points, 5 steps) on 4 vCPUs (AMD EPYC).", "r²SCAN+rVV10 relaxation (80 atoms, 2×2×2 k-mesh, 5 steps): 2.4 min on 16 vCPUs (AMD EPYC).", "r²SCAN+rVV10 single point with band energies, 4 runs (8 atoms): from 8 s (10 k-points, bands at 3 k-points) to 22 s (5×5×5 k-mesh, bands at 61 k-points) on 4 vCPUs (AMD EPYC), summing to 48 s.", "r²SCAN+rVV10 single point with band energies (80 atoms, 1 k-point, bands at 2 k-points): 29 s on 16 vCPUs (AMD EPYC).", "The learned potential PET-MAD, relaxations of the shaken end members, with the choice of their supercell (80 atoms): 2.0 min on 4 vCPUs (AMD EPYC).", "HSE06 single point with band energies, 4 runs (8 atoms, bands at 3 k-points): from 20 s (10 k-points) to 26 s (75 k-points) on 16 vCPUs (AMD EPYC), summing to 90 s.", "icet and the learned potential PET-MAD, search for a special quasirandom structure, and its relaxation to start DFT from (80 atoms): 72 s on 4 vCPUs (AMD EPYC).", "r²SCAN+rVV10+SOC single point with band energies, 2 runs (8 atoms, 10 k-points, bands at 3 k-points): 20 to 21 s each on 4 vCPUs (AMD EPYC).", "HSE06 single point with unfolded bands (80 atoms, 1 k-point, bands at 2 k-points): 27 min on 32 vCPUs (AMD EPYC).", "Together these used 16 vCPU-hours.", "Of these, the runs added for a random alloy's supercell (methods run: r²SCAN+rVV10, a learned potential, HSE06, r²SCAN+rVV10+SOC) used 16 vCPU-hours.", "A calculation may also rest on runs that weren't added for it.", "Its runs, timed or not, include those on its pure end members."]}}